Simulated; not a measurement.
{"formula": "Rb4RhO4", "space_group": "I4/m", "property": "Bader charges", "method": {"name": "r²SCAN, with Bader's analysis of the density", "program": "our DFT code", "known_error": "In our tests on over 100 crystals, our DFT code's and VASP's mean charges of an element differed by 0.01 e in the median, and by about 0.3 e at most, in perchlorates, where our DFT code's match a calculation with all the electrons."}, "notes": ["A Bader charge is not an oxidation state: in a salt it's usually smaller, and in an alloy it also counts how the atoms share the space.", "Our own script averages the atoms' charges, and gives any maximum of the density on a bond between two like atoms of a non-metal or metalloid to those atoms.", "The remaining notes are on the crystal's structure and ground state.", "r²SCAN can choose the wrong magnetic order, or give one to a crystal that really has none."], "caution": "The crystal's structure or ground state is in some doubt; see the notes after the results.", "values": {"mean_charges_e": {"Rb": 0.82, "Rh": 1.23, "O": -1.13}, "mean_basin_volumes_Å3": {"Rb": 25.7, "Rh": 20.0, "O": 16.3}}, "structure": {"cell": {"a": 8.199, "c": 5.6}, "sites": [["Rb", "8h", 0.2061, 0.4039, 0], ["Rh", "2a", 0, 0, 0], ["O", "8h", 0.0705, 0.777, 0]], "relaxed_in": "r²SCAN", "starting_structure": "a calculated one from the Alexandria database"}, "ground_state": {"method": "r²SCAN", "program": "our DFT code", "energy_above_hull_meV_per_atom": 0, "magnetic_order": "antiferromagnetic"}, "notes_on_the_results": {"notes": ["The remaining notes are on the crystal's structure and ground state.", "Without a U, the gap in r²SCAN of a compound with moments on an open d shell can be several times too narrow.", "The ground state leaves out spin–orbit coupling, which is strong on Rh, and can change or remove the moments, and with them the order and any gap."]}, "run_times": {"this_property": ["Our DFT code, r²SCAN single point with Bader charges (18 atoms, 128 k-points, spin-polarised): 40 s on 16 vCPUs (AMD EPYC)."]}}